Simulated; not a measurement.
{"formula": "Hf3Fe2Ir", "space_group": "P4/mmm", "property": "Mössbauer parameters", "of": {"nucleus": "193Ir"}, "method": {"name": "r²SCAN", "program": "dft", "known_error": "These runs use the DFT code's usual PAW data, as the ground state did."}, "notes": ["The hyperfine field rests on the calculated magnetic order, leaves out its orbital and dipolar parts, which can be as large, and isn't given as a value. It has hardly been tested at this nucleus, and may be several times off.", "Spin–orbit coupling is left out, which can move the gradients at and beside Hf and Ir. In our tests it moved some heavy elements' by next to nothing, and Bi's in Bi₂Se₃ by over half.", "The gradients are those of the magnetic state, whose order, uneven filling of the orbitals or slight distortion can give a site a gradient or an asymmetry that the structure's symmetry forbids.", "The remaining notes are on the crystal's structure and ground state.", "r²SCAN puts the magnetic metals Cr, Fe and Co too low in energy beside many of their compounds, so one that has been made can seem unstable, most of all where that element is among its competing phases.", "r²SCAN can give a metal moments that are too large, or that the real one lacks, and can choose the wrong order."], "structure": {"cell": {"a": 3.172, "c": 9.668}, "sites": [["Hf", "1a", 0, 0, 0], ["Hf", "2g", 0, 0, 0.3224], ["Fe", "2h", 0.5, 0.5, 0.1676], ["Ir", "1d", 0.5, 0.5, 0.5]], "relaxed_in": "r²SCAN", "starting_structure": "a calculated one from the Alexandria database"}, "values": {"sites": {"Ir": {"isomer_shift_mm_per_s": 1.2, "quadrupole_splitting_mm_per_s": -1.92, "Vzz_1e21_V_per_m2": -12.4, "asymmetry": 0, "Vzz_axis": "along c", "contact_hyperfine_field_T": null}}}, "ground_state": {"method": "r²SCAN", "program": "dft", "energy_above_hull_meV_per_atom": 85, "magnetic_order": "ferromagnetic"}, "notes_on_the_results": {"notes": ["The parameters are for atoms at rest. Velocities are for the γ ray of 73 keV. The splitting has the sign of eQVzz, for the ground level's tabulated quadrupole moment Q of +751 mb (Stone, IAEA, INDC(NDS)-0833, 2021).", "At Ir the calculation gives a contact hyperfine field of +0.1 T, counted as positive along the crystal's net spin moment.", "By Löwdin's projections in the DFT code, Ir's d orbitals hold 7.99 electrons, and dxy + dx²−y² − (dxz + dyz)/2 − dz² is +0.04, with z along the axis of Vzz. These counts move charge from anions to cations, so they compare only between sites with like neighbours, and to about 0.03 electron. A positive imbalance makes Vzz more positive, but uneven p orbitals, which aren't counted, often outweigh it.", "The isomer shift is against Ir metal, from the density at the nucleus by a straight line that is fitted to the measured shifts of 7 sites. So few sites make the known error itself unsure, and five of them are complex ions, which we calculated in salts of our own choice."]}, "run_times": {"this_property": ["r²SCAN single point with electric field gradients (6 atoms, 3,888 k-points, spin-polarised): 57 s on 16 vCPUs (Intel Xeon).", "r²SCAN single point with electric field gradients on a coarser k-mesh as a check (6 atoms, 1,960 k-points, spin-polarised): 2.7 min on 4 vCPUs (Intel Xeon).", "r²SCAN single point (6 atoms, 968 k-points, spin-polarised): 1.9 min on 4 vCPUs (Intel Xeon).", "Together these used 34 vCPU-minutes."]}}